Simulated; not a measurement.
{"formula": "Ag2SnTe2Se", "space_group": "Cmc2_1", "property": "point defect", "of": {"defect": "F on Se's site"}, "method": {"name": "HSE06 supercell at one k-point, with the atoms held where r²SCAN+rVV10 left them after a search in PBEsol, and corrected for its size", "program": "VASP 6.6.1, with our DFT code for the band gap and the permittivities, and pydefect 0.10.1 for the correction"}, "notes": ["Charges from +1 to −1 were calculated, in a supercell of 48 atoms whose images lie 10.5 Å apart. There, at one mean-value k-point, away from Γ, VASP relaxed eleven defect structures with PBEsol, and then, with r²SCAN+rVV10, the best at each charge that the defect held. A relaxation stops, often at its first step in the second functional, once it is predicted to gain under 4 meV more in the first or 8 meV in the second, and that gain is counted. One that runs out of steps may have up to 50 meV left. The size correction (after Kumagai and Oba) uses a static permittivity of 12.0 to 14.3 by axis, from our DFT code's perturbation theory with r²SCAN. That functional gives this crystal a direct gap of only 0.20 eV, so the permittivity is a rough one, from a coarse k-mesh that avoids the points of high symmetry.", "Only the nearest neighbours are listed, so longer bonds may be left out.", "The remaining notes are on the crystal's structure and ground state.", "The ground state's two gaps alone don't show whether spin–orbit coupling has inverted the bands.", "r²SCAN+rVV10 puts Cu's and Ag's filled d levels too high, so such a compound's gap is typically 0.6 to 1.1 eV too narrow, and can close."], "caution": "Some of these results are doubtful; see the notes after them.", "structure": {"cell": {"a": 13.449, "b": 7.629, "c": 7.246}, "sites": [["Ag", "8b", 0.1559, 0.1683, 0], ["Sn", "4a", 0, 0.3402, 0.494], ["Te", "8b", 0.1681, 0.1746, 0.379], ["Se", "4a", 0, 0.3385, 0.8631]], "relaxed_in": "r²SCAN+rVV10", "starting_structure": "a calculated one from the Alexandria database"}, "values": {"host_band_gap_eV": 0.54, "stable_charges": null, "transition_levels": [{"charges": "+1/0", "above_valence_band_eV": null, "below_conduction_band_eV": null}, {"charges": "0/-1", "above_valence_band_eV": null, "below_conduction_band_eV": null}]}, "ground_state": {"method": "r²SCAN+rVV10", "program": "our DFT code", "energy_above_hull_meV_per_atom": 58, "magnetic_order": "none"}, "notes_on_the_results": {"notes": ["VASP then ran HSE06 on three of the defect's structures and on the perfect cell, with the atoms held. Those are the states that were stable in r²SCAN or might become so, and the hybrid hasn't tested any other charge. The valence-band top is the perfect cell's highest level, moved by r²SCAN's step from its k-point to the true top, and the gap of 0.5 eV is HSE06's by our DFT code. These values leave out spin–orbit coupling, which narrows the ground state's gap by 0.09 eV.", "A carrier is widely spread in the hybrid. In so small a cell its exchange with itself and the size correction then make its level too deep, so that isn't settled. In our tests such acceptors came out 0.15 to 0.35 eV deeper than measured.", "As the Fermi level rises through the gap, the defect's charge seems to go from +1 to 0, then −1. (+1/0) isn't settled, and came out 0.06 eV above the valence-band top and 0.48 eV below the conduction-band bottom. (0/−1) isn't settled, and came out 0.13 eV above the valence-band top and 0.41 eV below the conduction-band bottom.", "Counting from the valence-band top, the study from r²SCAN+rVV10's energies, in the same gap, has (0/−1) shallow, about 0.082 eV from the valence-band top by a hydrogen-like model. Not all of that study's levels are settled.", "At a charge of +1, it has 2 Sn at 2.01 to 2.50 Å, where Se had 2 Sn at 2.63 to 2.67 Å and 2 Ag at 2.66 Å (of which 2 Ag are now 3.75 to 4.11 Å away), and lies 1.1 Å off the site. At a charge of 0, with one unpaired electron and 45% of the atoms' spin on one Sn, two Te and one Se, it has 2 Sn at 2.00 to 2.47 Å, where Se had 2 Sn at 2.63 to 2.67 Å and 2 Ag at 2.66 Å (of which 2 Ag are now 3.84 to 4.00 Å away), and lies 1.1 Å off the site, and one Sn atom has moved 0.7 Å towards the defect's site. At a charge of −1, it has 2 Sn at 2.01 to 2.45 Å, where Se had 2 Sn at 2.63 to 2.67 Å and 2 Ag at 2.66 Å (of which 2 Ag are now 3.34 to 4.09 Å away), and lies 1.3 Å off the site, and one Sn atom has moved 1.0 Å towards the defect's site.", "At a charge of +1 and 0 a carrier has a wide orbital, which in so small a cell gains up to 0.09 eV too much by exchange with itself, so it may be bound that much less."], "on_the_method": {"known_error": "Twenty donors' levels were 0.13 eV from measured ones on average, but the eight deeper than 0.1 eV were 0.3 off and the worst 1.2."}}, "run_times": {"this_property": ["Our DFT code, r²SCAN single point, 2 runs (12 atoms): 32 s (36 k-points) and 43 s (5×5×5 k-mesh) on 4 vCPUs (Intel Xeon).", "Our DFT code, r²SCAN single point with band energies, 2 runs (12 atoms, 72 k-points): 37 s (bands at 11 k-points) and 3.5 min (bands at 76 k-points) on 4 vCPUs.", "Our DFT code, HSE06 single point with band energies, 2 runs (12 atoms, 48 k-points): 4.6 min (bands at 2 k-points) and 5.1 min (bands at 4 k-points) on 16 vCPUs (AMD EPYC).", "Our DFT code, HSE06 single point (12 atoms, 48 k-points): 3.4 min on 16 vCPUs (AMD EPYC).", "Our DFT code, r²SCAN single point with band energies (12 atoms, 64 k-points, bands at 4 k-points): 21 s on 4 vCPUs (AMD EPYC).", "Our DFT code, r²SCAN DFPT permittivity and Born charges with their ground state (12 atoms, 3×3×3 k-mesh): 3.4 min on 16 vCPUs (AMD EPYC).", "Our DFT code, r²SCAN DFPT Γ-point phonons with their ground state (12 atoms, 3×3×3 k-mesh): 40 min on 16 vCPUs (AMD EPYC).", "pydefect, finite-size charge corrections, 12 runs: 2 to 3 s each on 4 vCPUs (AMD EPYC), summing to 28 s.", "Its runs, timed or not, include those on the perfect crystal, and the semilocal search for the defect's structures."]}}